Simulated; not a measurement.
{"formula": "TlHg2TcCl8", "space_group": "P-1", "property": "refractive index and optical absorption", "method": {"name": "r²SCAN+rVV10 by independent particles, moved to HSE06's gap, without excitons, local fields, phonons or spin–orbit coupling", "program": "dft", "known_error": "We have no test on magnets, and in our tests on 54 other crystals with direct gaps over 1.2 eV, it missed the refractive index measured below the gap by 3% on average."}, "notes": ["Spin–orbit coupling, which is left out, may change the gap and this spectrum.", "The onsets share the error of HSE06's gap. In our one test on a magnet of a 4d or 5d metal HSE06's gap was about 2 eV wider than the measured one, and in 44 magnetic insulators of 3d metals it missed by 0.7 eV on average.", "The remaining notes are on the crystal's structure and ground state.", "Without a U, the gap in r²SCAN+rVV10 of a compound with moments on an open d shell can be several times too narrow.", "r²SCAN+rVV10 can choose the wrong magnetic order, or give one to a crystal that really has none."], "caution": "The crystal's structure or ground state is in some doubt; see the notes after the results.", "structure": {"cell": {"a": 5.943, "b": 6.924, "c": 8.565, "alpha": 93.13, "beta": 85.59, "gamma": 118.39}, "sites": [["Tl", "1a", 0, 0, 0], ["Hg", "2i", 0.4504, 0.4841, 0.7571], ["Tc", "1b", 0, 0, 0.5], ["Cl", "2i", 0.0681, 0.79, 0.2925], ["Cl", "2i", -0.0191, 0.7427, 0.6795], ["Cl", "2i", 0.4426, 0.2215, 0.5362], ["Cl", "2i", 0.3939, 0.6991, 0.9762]], "relaxed_in": "r²SCAN+rVV10", "starting_structure": "a calculated one from the Alexandria database"}, "values": {"refractive_index_at_long_wavelengths": 2.23, "electronic_permittivity": 5.05, "refractive_index_at_589_nm": 2.45, "refractive_index_at_589_nm_by_polarisation": {"at 50° from b": 2.86, "at 23° from a": 2.08, "nearly perpendicular to the ab plane": 2.41}, "birefringence_at_long_wavelengths": 0.558, "birefringence_at_589_nm": 0.788, "abbe_number": null, "onset_of_direct_absorption_at_1_per_μm_eV": 1.97, "onset_above_band_gap_eV": 0.02, "onset_of_direct_absorption_at_10_per_μm_eV": 1.99, "direct_absorption_at_589_nm_per_μm": 24, "efficiency_of_an_ideal_solar_cell_0.5_μm_thick_by_direct_absorption_percent": 20.3}, "ground_state": {"method": "r²SCAN+rVV10", "program": "dft", "energy_above_hull_meV_per_atom": 68, "magnetic_order": "antiferromagnetic"}, "notes_on_the_results": {"notes": ["Every transition is moved up by 1.07 eV, which makes the least direct gap 1.97 eV, as in HSE06. That is also its band gap, to within 0.02 eV.", "The transition across r²SCAN+rVV10's least direct gap is weak: its Kane energy 2|p|²/m is 0.39 eV, as a mean over polarisations. The first transition at that point whose mean Kane energy is 1 eV or more lies 3.03 eV higher. But absorption is strong just above that gap, so the transition across the least direct gap doesn't describe the edge.", "Some polarisation reaches 1 per μm at 1.97 eV, and each has done so by 2.85 eV. But they don't all reach it at once until 3.03 eV.", "Up to 9 eV, the mean ε₂, smoothed by 0.1 eV, has 5 peaks, of which the lowest in energy and the most prominent are 4.3 at 2.1 eV, 3.3 at 3.1 eV, 3.1 at 3.7 eV and 5.3 at 7.6 eV.", "Light of 589 nm lies above the direct gap, so the index there is the real part of a complex one, which we haven't tested and which can change fast with the wavelength. The mean index doesn't rise from 656 nm to 486, where it is 2.71 and 2.39, so it has no Abbe number.", "The mean indices, the absorption, its onsets and the efficiency are from n and k averaged over the three principal polarisations, whose permittivities are the eigenvalues of the complex tensor. The electronic permittivity is the mean of those eigenvalues in the static limit, and so needn't be the mean index squared. At 589 nm the three polarisations have indices of 2.07, 2.39 and 2.88, and coefficients 4πk/λ of 0.19, 0.86 and 72 per μm. The principal polarisations aren't all linear here, so their indices differ from those of linear ones, which give the birefringence. The onsets that are given for single polarisations are for linear ones, which needn't be these. Where the polarisations differ much, a real film or powder can be far from their mean, depending on its grains' size and orientation. Strong transitions at lower photon energies push at least one polarisation's ε₁ near or below zero there. Local fields and those transitions' lifetimes would move and weaken that resonance, so the values at this wavelength are only rough.", "Sunlight (AM1.5G) offers 15.8 mA/cm² above the band gap of 1.95 eV, of which a film 500 nm thick on a mirror, with no reflection at its front, absorbs 13.4. With only the radiative loss of a perfect absorber with that gap, a film's efficiency would be 20.3%. That is as uncertain as the absorption near the edge.", "The shift exceeds the gap that it corrects, so the strength of the absorption near the edge is uncertain. Where that absorption is strong, the index is uncertain too, even at long wavelengths. In a magnet one shift for all transitions is crude, and those within an ion's own shell, which colour many such crystals, are missing. Local fields would lower the index and the absorption most for light polarised perpendicular to its layers. In our tests on four layered semiconductors, that index less the one within the layers was 0.2 to 0.6 too high, so a large birefringence may be half the real one, and a small one many times too small or of the wrong sign. With Tl, spin–orbit coupling could lower the edge by anything from almost nothing to about 1.2 eV, and no value from this spectrum is corrected for that. If p, d or f levels of Tl and Hg form a band edge, spin–orbit coupling mixes them, which can brighten a weak or forbidden transition, though not one that parity forbids, and can shrink the spread between polarisations.", "The remaining notes are on the crystal's structure and ground state.", "The crystal's relaxation moved far from the starting structure."]}, "run_times": {"this_property": ["HSE06 single point with band energies (24 atoms, 12 k-points, bands at 7 k-points, spin-polarised): 2.7 min on 32 vCPUs (Intel Xeon).", "r²SCAN+rVV10 single point with independent-particle optics (24 atoms, 72 k-points, 36-point k-mesh for the optics, 246 bands, k·p interpolation between the k-points, spin-polarised): 2.3 min on 16 vCPUs (Intel Xeon).", "r²SCAN+rVV10 single point with independent-particle optics (24 atoms, 72 k-points, 1 k-point for the optics, 46 empty bands, spin-polarised): 85 s on 16 vCPUs (Intel Xeon).", "Together these used 2.4 vCPU-hours."]}}